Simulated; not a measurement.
{"what": "Decomposition of WO2I2 in the gas", "formula": "WO2I2", "about": "The first step by which one uncharged molecule falls into two, in the gas, which competes with atomic layer deposition. Routes of several steps, chains of radicals, reactions between molecules and those on surfaces weren't searched, and any of them can be far faster. The molecule is a precursor, a co-reactant or a possible by-product of a cycle that deposits a conductor, and may never have been made. Formulas show which atoms are joined, and no multiple bonds.", "method": {"program": "The DFT code, in Gaussian basis sets, with all electrons and scalar relativity (X2C), but for the values that are marked as in plane waves.", "search": "The learned potential OrbMol-v2 searched each species' shapes, conformers and spins. It also ranked the breaking of every bond outside a ring, and the usual eliminations, in which an atom or group moves through a ring of up to six to another that then leaves. It sought the saddles of up to six with low products. DFT followed the loss of each ligand from a metal, and what the potential found likeliest of the rest. Retro-ene steps, those that break two bonds of a ring, and most within one alkyl group weren't searched.", "structures": "The lowest few forms of each low spin, and the saddles, were relaxed in PBE0-D3(BJ), which also gave the harmonic vibrations. That used x2c-TZVPPall on C and H, and the energies' basis on other atoms.", "energies": "Single points on those structures, each with a search for lower electronic states, in x2c-TZVPPall (quadruple zeta from K on) with added diffuse functions, and with no counterpoise correction. Open shells are unrestricted, and so is a singlet where that lowers it. Each species has the spin that is lowest in ωB97M-V, which is the main method, and a saddle has the molecule's. ωB97M(2) is a double hybrid, which can fail badly for a partly filled d shell.", "CCSD(T)": "On restricted Hartree–Fock orbitals, in x2c-TZVPPall, plus MP2's change on going to x2c-QZVPPall with added diffuse functions. Hf to Hg instead have cc-pwCVTZ-PP and cc-pwCVQZ-PP, with core potentials. The valence is correlated, with any shells just under it. It isn't extrapolated to a complete basis.", "plane_waves": "Four functionals that are used on metals' surfaces are shown for comparison, and enter no rate. They are PAW single points on the same structures and spins, with 10 Å or more between periodic images, and cutoffs centred on 510 or 570 eV. RPBE has no dispersion, and optB88-vdW is close kin to rev-vdW-DF2, so their agreement shows little.", "thermal_terms": "An ideal gas of rigid rotors with unscaled harmonic vibrations, in one conformer. The entropy of modes under about 100 cm⁻¹ is damped by Grimme's formula. All the methods share these terms, and the spin–orbit shift.", "charges_and_bond_orders": "Intrinsic charges come from the DFT code's own form of intrinsic atomic orbitals, and bond orders are Wiberg–Mayer indices in similar orbitals.", "rates": "A channel with a saddle has transition-state theory's rate, with no tunnelling. One without is a rough ceiling, as no path was calculated: the equilibrium constant, times the rate at which its products would rejoin at every collision of hard spheres 5 Å across. That ceiling and kT/h cap every channel. A barrier to rejoining, a change of spin or the need to line up can make the real rate lower by powers of ten. Each is then slowed to 100 Pa of N2 by Lindemann and Hinshelwood's formula, with strong collisions and harmonic states. They're forward rates alone, and an error of 10 kJ/mol changes one 8-fold at 300 °C. The shared entropies' error can be tenfold too, and isn't in the spread."}, "check_against_measurements": "On 30 measured transition metals' bond enthalpies (nearly all to F, Cl or methyl, and none of them to Zr or Hf), ωB97M-V is off by a mean of 18 kJ/mol (4.8%), and passes the marks that were set beforehand. Those had too few cases like this molecule's fastest channel to check it. Against 5 measured rates of silanes' and aluminium alkyls' eliminations at high pressure, the rates were off by a mean factor of 18.1 in ωB97M-V, 19.8 in PBE0-D3(BJ) and 86.0 in r²SCAN-D4. As free-energy barriers, in ωB97M-V, 8 differences between them of over 0.2 eV (0.68 on average) were 29% off, and 100% had the right sign. So ωB97M-V missed our pass mark (tenfold, with differences under 50% off and 85% right in sign). No transition metal's rate was checked, nor the slowing at low pressure.", "searched": {"starts_of_the_molecule": 20, "channels_ranked_by_the_learned_potential": 4, "saddles_sought": 0, "saddles_that_it_found": 0}, "doubts": ["Some of these results are doubtful; see the notes after them."], "channels": [{"reaction": "WO2I2 → WO2I + I", "how": "a ligand leaves the metal", "products_less_the_molecule": {"enthalpy_at_298_K_kJ_per_mol": {"ωB97M-V": 289.0, "PBE0-D3(BJ)": 311.1, "r²SCAN-D4": 315.9, "ωB97M(2)": 318.8, "CCSD(T)": 310.8}, "agreement": "They agree on its sign, and span 30 kJ/mol, or 10% of ωB97M-V's.", "the_same_in_plane_waves": {"rev-vdW-DF2": 320.5, "r²SCAN+rVV10": 318.6, "optB88-vdW": 317.9, "RPBE": 288.0}, "spin–orbit_shift_within_those_kJ_per_mol (self-consistent two-component PBE0's)": -31.6, "PBE0-D3(BJ)_entropy_at_298_K_and_1_bar_J_per_mol_K": 148}, "ceiling_on_the_forward_rate_at_300_°C": {"log10_per_s_in_100_Pa_of_N2": {"ωB97M-V": -11.0, "PBE0-D3(BJ)": -12.8, "r²SCAN-D4": -13.2, "ωB97M(2)": -13.4, "CCSD(T)": -12.8}, "in_ωB97M-V": {"at_high_pressure": {"log10_per_s": -9.0, "Arrhenius_energy_kJ_per_mol": 287, "log10_of_the_prefactor_per_s": 17.1}, "log10_of_the_share_of_10_Pa_of_this_reactant_that_this_step_alone_would_split_at_equilibrium": -7.3}}}, {"reaction": "WO2I2 → WOI2 + O", "how": "a ligand leaves the metal", "products_less_the_molecule": {"enthalpy_at_298_K_kJ_per_mol": {"ωB97M-V": 645.6, "PBE0-D3(BJ)": 653.3, "r²SCAN-D4": 694.5, "ωB97M(2)": 687.0, "CCSD(T)": 675.4}, "agreement": "They agree on its sign, and span 49 kJ/mol, or 8% of ωB97M-V's.", "the_same_in_plane_waves": {"rev-vdW-DF2": 737.9, "r²SCAN+rVV10": 696.5, "optB88-vdW": 727.9, "RPBE": 686.2}, "spin–orbit_shift_within_those_kJ_per_mol (self-consistent two-component PBE0's)": -4.6, "PBE0-D3(BJ)_entropy_at_298_K_and_1_bar_J_per_mol_K": 158}, "ceiling_on_the_forward_rate_at_300_°C": {"log10_per_s_in_100_Pa_of_N2": {"ωB97M-V": -41.0, "PBE0-D3(BJ)": -41.6, "r²SCAN-D4": -45.3, "ωB97M(2)": -44.6, "CCSD(T)": -43.6}, "in_ωB97M-V": {"at_high_pressure": {"log10_per_s": -40.7, "Arrhenius_energy_kJ_per_mol": 643, "log10_of_the_prefactor_per_s": 17.9}, "log10_of_the_share_of_10_Pa_of_this_reactant_that_this_step_alone_would_split_at_equilibrium": -23.3}}}], "these_channels_together": {"conditions": "10 Pa of the vapour in 100 Pa of N2. In ωB97M-V at 300 °C the fastest is WO2I2 → WO2I + I, which has only a ceiling. It's for single molecules, with no oligomer counted.", "fastest_of_them_at_300_°C": "the same in every method", "log10_of_the_ceiling_on_the_forward_rate_per_s": {"100 °C": {"ωB97M-V": -24.2, "PBE0-D3(BJ)": -27.1, "r²SCAN-D4": -27.7, "ωB97M(2)": -28.1, "CCSD(T)": -27.0}, "200 °C": {"ωB97M-V": -16.1, "PBE0-D3(BJ)": -18.3, "r²SCAN-D4": -18.8, "ωB97M(2)": -19.1, "CCSD(T)": -18.3}, "300 °C": {"ωB97M-V": -11.0, "PBE0-D3(BJ)": -12.8, "r²SCAN-D4": -13.2, "ωB97M(2)": -13.4, "CCSD(T)": -12.8}, "400 °C": {"ωB97M-V": -7.5, "PBE0-D3(BJ)": -9.0, "r²SCAN-D4": -9.3, "ωB97M(2)": -9.5, "CCSD(T)": -9.0}}, "spread_across_methods_in_powers_of_ten": {"100 °C": 3.9, "200 °C": 3.0, "300 °C": 2.4, "400 °C": 2.0}, "°C_at_which_the_ceiling_on_the_forward_rate_reaches_0.01_per_s": {"ωB97M-V": 670, "PBE0-D3(BJ)": 740, "r²SCAN-D4": 755, "ωB97M(2)": 765, "CCSD(T)": 740}, "°C_at_which_WO2I2 → WO2I + I_alone_would_split_1%_of_10_Pa_of_its_reactant_at_equilibrium": {"ωB97M-V": 685, "PBE0-D3(BJ)": 760, "r²SCAN-D4": 775, "ωB97M(2)": 785, "CCSD(T)": 755}}, "species": [{"species": "WO2I2", "spin_in_ωB97M-V": "singlet", "in_PBE0-D3(BJ)": {"ligands": [{"ligand": "I", "count": 2, "distances_Å": {"W–I": [2.6]}, "summed_bond_order": 0.97, "intrinsic_charge_e": -0.21}, {"ligand": "O", "count": 2, "distances_Å": {"W–O": [1.687]}, "summed_bond_order": 1.85, "intrinsic_charge_e": -0.52}], "centre's_charge_e": {"intrinsic": 1.46, "Bader": 2.39}, "dipole_moment_D": 2.52, "highest_filled_level_eV": -8.41, "orbital_gap_eV": 4.86, "zero_point_energy_kJ_per_mol": 20.7, "entropy_at_298_K_J_per_mol_K": 380, "atoms_Å": "W 0.000 0.000 0.000; I 1.097 1.242 -2.004; I -2.599 0.003 -0.082; O 0.546 -1.596 0.023; O 0.505 0.723 1.438"}}, {"species": "WO2I", "spin_in_ωB97M-V": "doublet", "spins_relaxed_in_DFT": ["doublet"], "in_PBE0-D3(BJ)": {"ligands": [{"ligand": "I", "count": 1, "distances_Å": {"W–I": [2.611]}, "summed_bond_order": 0.95, "intrinsic_charge_e": -0.29}, {"ligand": "O", "count": 2, "distances_Å": {"W–O": [1.692]}, "summed_bond_order": 1.89, "intrinsic_charge_e": -0.55}], "centre's_charge_e": {"intrinsic": 1.4, "Bader": 2.18}, "atoms_Å": "W 0.000 0.000 0.000; I 1.781 0.706 -1.773; O -0.112 -1.618 0.482; O -1.526 0.731 -0.002"}}, {"species": "I", "spin_in_ωB97M-V": "doublet"}, {"species": "WOI2", "spin_in_ωB97M-V": "triplet", "spins_relaxed_in_DFT": ["singlet", "triplet"], "other_low_spins'_electronic_energies_over_it_kJ_per_mol": {"broken-symmetry singlet": {"ωB97M-V": 16.0, "PBE0-D3(BJ)": 22.2, "r²SCAN-D4": 9.3, "ωB97M(2)": 15.8}}, "in_PBE0-D3(BJ)": {"ligands": [{"ligand": "I", "count": 2, "distances_Å": {"W–I": [2.607]}, "summed_bond_order": 0.95, "intrinsic_charge_e": -0.3}, {"ligand": "O", "count": 1, "distances_Å": {"W–O": [1.667]}, "summed_bond_order": 2.05, "intrinsic_charge_e": -0.46}], "centre's_charge_e": {"intrinsic": 1.06, "Bader": 1.69}, "atoms_Å": "W 0.000 0.000 0.000; I 0.615 1.179 2.242; I -2.414 -0.163 -0.971; O 1.235 -0.701 -0.872"}}, {"species": "O", "spin_in_ωB97M-V": "triplet", "other_low_spins'_electronic_energies_over_it_kJ_per_mol": {"broken-symmetry singlet": {"ωB97M-V": 85.8, "PBE0-D3(BJ)": 72.3, "r²SCAN-D4": 61.5, "ωB97M(2)": 87.5}}}], "relaxed_again_in_plane_waves": {"method": "From the same search, relaxed in rev-vdW-DF2 with the spin held, and with vibrations by finite differences. Its entropy is harmonic, at 1 bar, with softer modes raised to 50 cm⁻¹.", "species": [{"species": "WO2I2", "in_rev-vdW-DF2": {"spin": "singlet", "entropy_at_298_K_J_per_mol_K": 387, "wavenumbers_cm⁻¹_(imaginary_as_negative)": "57 123 176 180 192 257 343 961 999"}}]}, "notes_on_the_results": {"doubts": ["ωB97M-V's energy of WO2I2 → WOI2 + O is 30 kJ/mol below CCSD(T)'s 685 (both electronic), so the main value is unsure."]}, "run_times": ["search over shapes, conformers and spins, with the learned potential OrbMol-v2, 3 runs (4 to 5 atoms): 17 to 41 s each on 4 vCPUs (AMD EPYC).", "rev-vdW-DF2 relaxations and vibrations in plane waves, in the DFT code (5 atoms): 514 s on 8 vCPUs (AMD EPYC).", "single points in four functionals in plane waves, in the DFT code, 6 runs (1 to 5 atoms): 57 to 297 s each on 8 vCPUs (AMD EPYC).", "PBE0-D3(BJ) relaxations and vibrations, in the DFT code (5 atoms): 444 s on 8 vCPUs (AMD EPYC).", "single points in four functionals, with PBE0's charges and bond orders, in the DFT code (5 atoms): 94 s on 8 vCPUs (AMD EPYC).", "survey of the ways to fall apart, with the learned potential OrbMol-v2 (5 atoms): 27 s on 4 vCPUs (AMD EPYC).", "PBE0 single points without and with spin–orbit coupling, in the DFT code, 5 runs (1 to 5 atoms): 5 to 56 s each on 4 vCPUs (AMD EPYC).", "CCSD(T) in a triple-zeta basis, and MP2 in a quadruple-zeta one, in the DFT code, 3 runs (4 to 5 atoms): 52 to 215 s each on 16 vCPUs (AMD EPYC).", "PBE0-D3(BJ) relaxations and vibrations, in the DFT code, 4 runs (1 to 4 atoms): 7 to 7,691 s each on 4 vCPUs (AMD EPYC).", "single points in four functionals, with PBE0's charges and bond orders, in the DFT code, 6 runs (1 to 4 atoms): 4 to 351 s each on 4 vCPUs (AMD EPYC).", "CCSD(T) in a triple-zeta basis, and MP2 in a quadruple-zeta one, in the DFT code, 2 runs (1 atoms): 3 to 5 s each on 4 vCPUs (AMD EPYC)."]}